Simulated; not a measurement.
{"formula": "SrCu2O3", "space_group": "Cmmm", "property": "relaxed structure and formation energy", "method": {"name": "r²SCAN", "program": "dft", "known_error": "On oxides and halides in our tests, it missed measured formation enthalpies by 0.07 eV per atom and volumes by 1% on average. Its competing phases and elements may have used one too. Put on one zero, their energies agreed within 0.13 meV per atom in nine of ten, but about one magnetic run in fifty ended in another state."}, "notes": ["The hull is built from a list of measured and predicted phases of these elements, in the same method. Most of those were relaxed by a learned potential and then loosely by DFT, which in a few left the potential's cell as it was.", "In our tests the cohesive energies of 22 transition metals missed by 0.4 eV per atom on average, and a compound carries its elements' errors in proportion.", "A label such as O1 counts that element's sites, in the structure's order.", "The measured crystal that matches it was made under high pressure, and may be only metastable at normal pressure.", "The formation energy is relative to fcc Sr (ferromagnetic in r²SCAN, unlike the real metal; the moments lower that metal by about 8 meV per Sr atom), fcc Cu and O₂ molecules.", "Its gap is called direct or indirect in the zone of the magnetic cell, which is 4 times as large as the crystal's primitive cell and folds its bands.", "r²SCAN can choose the wrong magnetic order, or give one to a crystal that really has none."], "caution": "Some of these results are doubtful; see the notes after them.", "structure": {"cell": {"a": 3.919, "b": 11.526, "c": 3.505}, "sites": [["Sr", "2a", 0, 0, 0], ["Cu", "4j", 0, 0.3347, 0.5], ["O", "2c", 0.5, 0, 0.5], ["O", "4j", 0, 0.1703, 0.5]], "relaxed_in": "r²SCAN", "before_relaxation": {"source": "a calculated one from the Materials Project", "space_group": "Pmmn", "origin_choice": 2, "cell": {"a": 4.071, "b": 10.912, "c": 3.728}, "sites": [["Sr", "2a", 0.25, 0.25, 0.1334], ["Cu", "4e", 0.25, 0.585, 0.3952], ["O", "2b", 0.25, 0.75, 0.2296], ["O", "4e", 0.25, 0.0766, 0.5849]]}}, "values": {"formation_energy_eV_per_atom": -1.542, "energy_above_hull_meV_per_atom": 8, "cohesive_energy_eV_per_atom": 4.56, "band_gap_eV": 1.1, "gap_is_direct": false, "least_direct_gap_eV": 1.23, "density_g_per_cm3": 5.51, "volume_Å3_per_atom": 13.19, "magnetic_order": "antiferromagnetic", "kind_of_order_is_decided_in_this_method": true, "net_moment_μB_per_formula_unit": 0.0, "dimensions_of_bonding": 3, "is_polar": false, "nearest_neighbours_Å": {"Cu–O": 1.89, "Sr–O": 2.63}, "neighbours": {"Sr": "8 O at 2.63 Å [distorted SrO₈ cube]", "Cu": "4 O (1 at 1.89, 1 at 1.91 and 2 at 1.96 Å) [CuO₄ square]", "O1": "2 Cu at 1.91 Å (180° apart) and 4 Sr at 2.63 Å", "O2": "3 Cu (1 at 1.89 and 2 at 1.96 Å) and 2 Sr at 2.63 Å"}, "shortest_distances_of_other_pairs_Å": {"Cu–Cu": 2.77, "Sr–Cu": 3.25, "Sr–Sr": 3.5}, "lowest_mixture_of_other_formulas": [{"formula": "SrCuO2", "space_group": "Cmcm", "share_of_atoms": 0.667, "formation_energy_eV_per_atom": -1.941, "structure_is_from": "the Materials Project"}, {"formula": "CuO", "space_group": "C2/c", "share_of_atoms": 0.333, "formation_energy_eV_per_atom": -0.771, "structure_is_from": "the Materials Project"}], "energy_above_that_mixture_meV_per_atom": 8}, "measured": ["Measured at an unlisted temperature: a = 3.931 Å, b = 11.563 Å and c = 3.493 Å (Azuma et al., Journal of the American Chemical Society 126, 8244, 2004; COD 4124613). That crystal was made under high pressure. The relaxed volume is 0.3% smaller. In the measured cell, the relaxed fractional coordinates put every atom within 0.01 Å of its measured place."], "notes_on_the_results": {"notes": ["DFT reaches this structure both by itself and after a learned potential has taken the relaxation's first steps. No distortion of lower symmetry was looked for, except any that an order of spins or orbitals brings, so the crystal may be unstable against one.", "The crystal's relaxation began in space group Pmmn with 12 atoms in the primitive cell, and ended within 0.03 Å of the higher symmetry of space group Cmmm.", "Through its 8 O, Sr shares faces with 2 Sr, edges with 2 Sr and 8 Cu, and corners with 4 Sr and 4 Cu. Through its 4 O, Cu shares edges with 4 Sr and 2 Cu, and corners with 2 Sr and 3 Cu (Cu–O–Cu 177 to 180°).", "Another structure of this formula, one from the Materials Project in space group Pmmn, is level with the crystal, and has nearly the same volume.", "The relaxed crystal is itself among the listed phases, one from the Materials Project, and the Materials Project or the COD lists a sample in its space group.", "Without a U, the gap in r²SCAN of a compound with moments on an open d shell can be several times too narrow."]}, "run_times": {"relaxation_and_ground_state": ["r²SCAN single point, 9 runs (12 atoms): from 10 s (168 k-points, light settings) to 36 s (168 k-points, spin-polarised, light settings) on 4 vCPUs (AMD EPYC), summing to 3.4 min.", "r²SCAN single point, 11 runs (spin-polarised, light settings): from 11 s to 20 s (both of those: 24 atoms, 96 k-points) on 16 vCPUs, summing to 2.5 min.", "r²SCAN relaxation, 14 runs: from 9 s (12 atoms, 100 k-points, spin-polarised, 8 steps) to 90 s (24 atoms, 112 k-points, spin-polarised, 2 steps) on 16 vCPUs, summing to 5.3 min.", "r²SCAN single point with band energies, 6 runs (24 atoms, 112 k-points, spin-polarised): from 14 s (bands at 10 k-points) to 38 s (bands at 96 k-points) on 16 vCPUs (AMD EPYC), summing to 2.3 min.", "Together these used 2.9 vCPU-hours."]}}